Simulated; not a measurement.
{"formula": "FeRh2IrO8", "space_group": "Cmmm", "property": "altermagnetism and spin splitting", "method": {"name": "r²SCAN+U (U = 2.5 eV on Fe)", "program": "dft", "known_error": "Its classing of a given order agreed with a second analysis for all 137 antiferromagnets in our tests, so it is as sure as the calculated order and structure."}, "notes": ["The values leave out spin–orbit coupling.", "The remaining notes are on the crystal's structure and ground state.", "r²SCAN+U can choose the wrong magnetic order, or give one to a crystal that really has none."], "caution": "The crystal's structure or ground state is in some doubt; see the notes after the results.", "structure": {"cell": {"a": 6.365, "b": 6.375, "c": 6.189}, "sites": [["Fe", "2a", 0, 0, 0], ["Rh", "4l", 0, 0.5, 0.2488], ["Ir", "2d", 0, 0, 0.5], ["O", "4g", 0.3084, 0, 0], ["O", "4h", 0.3014, 0, 0.5], ["O", "8n", 0, 0.1942, 0.2533]], "relaxed_in": "r²SCAN+U (U = 2.5 eV on Fe)", "starting_structure": "a calculated one from the Alexandria database"}, "values": {"is_altermagnet": false, "largest_spin_moment_within_a_sphere_μB": 3.9}, "ground_state": {"method": "r²SCAN+U", "program": "dft", "energy_above_hull_meV_per_atom": 23, "magnetic_order": "antiferromagnetic"}, "notes_on_the_results": {"notes": ["In the calculated order, spins are opposed in all of the Fe–Fe pairs at 4.50 Å and in all at 6.19 Å. The real crystal's pattern can be another.", "It isn't an altermagnet, since a translation takes one spin's atoms to the other's, which makes the two spins' bands the same at every k-point. None of the orders that were searched is one.", "The remaining notes are on the crystal's structure and ground state.", "The crystal comes out as a metal with its U, which suits insulators: a U favours moments, and an order of charges or orbitals that would open a gap can be missed."]}}